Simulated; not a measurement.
{"formula": "CsCu2I3", "space_group": "Cmcm", "property": "an insulator's quasiparticle gap, as photoemission measures it", "method": {"name": "G₀W₀, starting from the crystal as relaxed in r²SCAN+rVV10", "program": "dft", "settings": {"start": "HSE06"}, "as_run": ["G₀W₀ from HSE06, by the DFT code, on the structure that r²SCAN+rVV10 relaxed in the DFT code, with the screening's full dependence on frequency and without spin–orbit coupling or phonons."], "by_quantity": ["band gap, least direct gap: G₀W₀ from HSE06"], "in_general": "One step of many-body perturbation theory corrects a starting functional's band edges for screened exchange and correlation. Excitons, phonons and spin–orbit coupling, which usually lower absorption edges, are left out. Started from r²SCAN it averaged 0.1 eV above 24 simple solids' measured gaps, and started from HSE06 0.3, scattering by 0.2. Those tests extrapolated the basis, where this calculation takes the DFT code's correction for it, and their errors needn't hold where compact d or f levels form a band edge. The DFT code calculates the quasiparticle levels. Our own scripts extrapolate them in k-points, apply the DFT code's correction for the incomplete basis, interpolate the corrections onto the crystal's denser bands, and for heavy atoms may estimate spin–orbit coupling from its effect in r²SCAN."}, "notes": ["G₀W₀ from HSE06, by the DFT code, on the structure that r²SCAN+rVV10 relaxed in the DFT code, with the screening's full dependence on frequency and without spin–orbit coupling or phonons."], "caution": "Some of these results are doubtful; see the notes after them.", "values": {"band_gap_by_G₀W₀_from_HSE06_in_eV": 4.13, "least_direct_gap_by_G₀W₀_from_HSE06_in_eV": 4.13, "excess_of_the_least_direct_gap_over_the_band_gap_by_G₀W₀_from_HSE06_in_eV": 0}, "structure": {"cell": {"a": 10.077, "b": 13.066, "c": 6.178}, "sites": [["Cs", "4c", 0, 0.1625, 0.25], ["Cu", "8e", 0.3709, 0, 0], ["I", "4c", 0, 0.63, 0.25], ["I", "8g", 0.2219, 0.8846, 0.25]], "relaxed_in": "r²SCAN+rVV10", "starting_structure": "a measured one from the Crystallography Open Database"}, "notes_on_the_results": {"notes": ["Band gap by G₀W₀: 4.13 eV, direct, at Γ.", "In HSE06, G₀W₀'s two edge states lie 3.24 eV apart. With bare exact exchange in place of HSE06's exchange and correlation they would lie 10.7 eV apart, so screening takes back 6.5 eV. The quasiparticles' weights Z are 0.78 at the top and 0.84 at the bottom.", "Convergence: 16 k-points, with the screening and the empty bands cut off at 100 eV, give an unconverged 3.64 eV between the final edge states. Extrapolating the mesh, from 9 and 16 points, changes that by +0.01 eV. The DFT code's own correction for the incomplete basis, taken from two further runs on that finer mesh, one without it and one with it and with the program's own choice of bands and screening cutoff, changes those states' separation by +0.49 eV. The numerical error is about ±0.25 eV, mostly from the basis. That error's share from the basis isn't measured for this crystal, but is taken as 40% of the correction, and at least 0.25 eV.", "The compact d levels of Cu converge very slowly with the basis in GW, so where they form a band edge, the gap rests on the DFT code's correction for that basis, and may be off by a few tenths of an eV. Spin–orbit coupling narrows r²SCAN's gap by 0.07 eV."], "on_the_method": {"caveats": ["The compact d levels of Cu converge very slowly with the basis in GW, so where they form a band edge, the gap rests on the DFT code's correction for that basis, and may be off by a few tenths of an eV.", "The numerical error is about ±0.25 eV, mostly from the basis. That error's share from the basis isn't measured for this crystal, but is taken as 40% of the correction, and at least 0.25 eV."], "uncertainty_of_the_calculation": {"band gap": "0.25 eV"}}}, "run_times": {"this_calculation": ["G₀W₀@HSE06 quasiparticle energies with their ground state, 2 runs (12 atoms, 1,021 bands, 100 eV screening cutoff): 25 s (9 k-points) and 68 s (16 k-points) on 16 vCPUs (AMD EPYC).", "G₀W₀@HSE06 quasiparticle energies without the basis correction, with their ground state (12 atoms, 16 k-points, 1,021 bands, 100 eV screening cutoff): 2.9 min on 16 vCPUs (Intel Xeon).", "G₀W₀@HSE06 quasiparticle energies with the basis correction, with their ground state (12 atoms, 16 k-points, 614 bands, 100 eV screening cutoff): 2.3 min on 16 vCPUs (Intel Xeon).", "r²SCAN+rVV10 single point with band energies (12 atoms, 24 k-points, bands at 3 k-points): 11 s on 4 vCPUs (Intel Xeon 6975P-C).", "r²SCAN single point, 2 runs (12 atoms): 17 s (24 k-points) and 27 s (90 k-points) on 4 vCPUs (Intel Xeon).", "r²SCAN single point with band energies, 2 runs (12 atoms, 24 k-points): 17 s (bands at 9 k-points) and 23 s (bands at 33 k-points) on 4 vCPUs (Intel Xeon).", "r²SCAN+SOC single point with band energies (12 atoms, 24 k-points, with a search for the band edges over many further k-points): 3 s on one H100 GPU.", "Together these used 1.9 vCPU-hours and 3 s of an H100."]}}